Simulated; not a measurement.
{"formula": "La2AgP2O", "space_group": "C2/m", "property": "Seebeck coefficient against doping and temperature", "of": {"carriers": "holes"}, "method": {"name": "Boltzmann equation at a constant relaxation time, on r²SCAN's bands with spin–orbit coupling", "program": "The DFT code and BoltzTraP2 26.3.1", "known_error": "In our tests on 18 doped crystals with gaps under 1 eV in r²SCAN, it missed 76 measured coefficients by 24 μV/K in the median, and nine in ten by under 100."}, "notes": ["BoltzTraP2 interpolated the bands from 336 k-points that symmetry leaves distinct, and misses further points near the edges by about 1 meV.", "The undoped values hang on the gap, and the coefficient above all on the assumption that electrons and holes have the same relaxation time. At 300 K they hold only for a perfect crystal, since a real one's defects can outnumber so few carriers.", "Each mass is that of one parabolic band with as many holes and the same conductivity or Seebeck coefficient. Those are of the holes alone, and count the undoped crystal's own among them.", "While one sign of carrier conducts, the coefficient depends on how the relaxation time changes with energy, and not on its length. The second set of values has scattering in proportion to the density of states, which in doped crystals missed measurements by more, nearly always falling short, and sometimes had the wrong sign.", "The highest power factor is sought among the dopings of 10¹⁷ to 10²¹ per cm³ that give the coefficient the carriers' own sign, and leave the Fermi level within 0.5 eV of the gap.", "Doping only moves the Fermi level in the static crystal's bands, which is crude at 10²¹ per cm³. Phonon drag and polarons are left out, and whether the crystal can be so doped or so heated isn't calculated.", "The remaining notes are on the crystal's structure and ground state.", "r²SCAN puts Cu's and Ag's filled d levels too high, so such a compound's gap is typically 0.6 to 1.1 eV too narrow, and can close."], "caution": "Some of these results are doubtful; see the notes after them.", "structure": {"cell": {"a": 15.312, "b": 4.34, "c": 10.157, "beta": 131.01}, "sites": [["La", "4i", 0.1339, 0, 0.3119], ["La", "4i", 0.1726, 0, 0.7307], ["Ag", "4i", 0.4109, 0, 0.1223], ["P", "4i", 0.1517, 0, 0.0312], ["P", "4i", 0.454, 0, 0.55], ["O", "4i", 0.278, 0, 0.6286]], "relaxed_in": "r²SCAN", "starting_structure": "a calculated one, made by putting other elements into a structure from the Materials Project or the Crystallography Open Database and relaxing it with the learned potential PET-OMat"}, "values": {"net_doping_per_cm3": [1e+18, 1e+19, 1e+20, 1e+21], "seebeck_coefficient_microvolt_per_K": {"300 K": [484, 290, 113, 22], "600 K": [77, 313, 178, 45], "900 K": [33, 117, 208, 69]}, "seebeck_coefficient_with_scattering_by_density_of_states_microvolt_per_K": {"300 K": [447, 254, 81, -26], "600 K": [92, 281, 144, -13], "900 K": [64, 128, 170, 4]}, "seebeck_coefficient_by_axis_microvolt_per_K": {"best conducting": {"300 K": [488, 292, 116, 19], "600 K": [211, 340, 182, 40], "900 K": [124, 192, 215, 63]}, "second": {"300 K": [478, 284, 106, 29], "600 K": [-83, 275, 171, 53], "900 K": [-77, 17, 197, 75]}, "third": {"300 K": [489, 300, 107, 48], "600 K": [-45, 183, 156, 83], "900 K": [-86, -41, 166, 142]}}, "conductivity_over_relaxation_time_1e18_per_ohm_m_s": {"300 K": [0.051, 0.51, 5.0, 35], "600 K": [0.25, 0.54, 4.7, 34], "900 K": [1.2, 1.3, 4.5, 31]}, "conductivity_over_relaxation_time_by_axis_1e18_per_ohm_m_s": {"best conducting": {"300 K": [0.099, 0.99, 9.9, 73], "600 K": [0.4, 1.1, 9.6, 70], "900 K": [2.0, 2.3, 9.2, 64]}, "second": {"300 K": [0.049, 0.48, 4.6, 29], "600 K": [0.3, 0.5, 4.1, 28], "900 K": [1.4, 1.4, 3.9, 27]}, "third": {"300 K": [0.0059, 0.059, 0.62, 2.6], "600 K": [0.051, 0.073, 0.53, 2.8], "900 K": [0.23, 0.23, 0.49, 3.1]}}, "undoped_seebeck_coefficient_microvolt_per_K": {"300 K": -72, "600 K": 0, "900 K": 22}, "undoped_seebeck_coefficient_with_scattering_by_density_of_states_microvolt_per_K": {"300 K": -96, "600 K": 25, "900 K": 56}, "undoped_seebeck_coefficient_by_axis_microvolt_per_K": {"best conducting": {"300 K": -349, "600 K": 144, "900 K": 114}, "second": {"300 K": 226, "600 K": -160, "900 K": -87}, "third": {"300 K": -125, "600 K": -76, "900 K": -91}}, "undoped_conductivity_over_relaxation_time_1e18_per_ohm_m_s": {"300 K": 0.0036, "600 K": 0.25, "900 K": 1.2}, "undoped_conductivity_over_relaxation_time_by_axis_1e18_per_ohm_m_s": {"best conducting": {"300 K": 0.005, "600 K": 0.37, "900 K": 2.0}, "second": {"300 K": 0.0048, "600 K": 0.31, "900 K": 1.4}, "third": {"300 K": 0.00085, "600 K": 0.052, "900 K": 0.24}}, "undoped_carriers_of_each_sign_per_cm3": {"300 K": 3.1e+16, "600 K": 2.5e+18, "900 K": 1.4e+19}, "fermi_level_below_the_valence_band_top_eV": {"300 K": [-0.09, -0.02, 0.07, 0.38], "600 K": [-0.16, -0.1, 0.04, 0.36], "900 K": [-0.16, -0.14, 0.0, 0.34]}, "conductivity_mass_in_electron_masses": {"300 K": [0.55, 0.55, 0.56, 0.81], "600 K": [0.58, 0.58, 0.6, 0.84], "900 K": [0.63, 0.63, 0.64, 0.9]}, "seebeck_mass_in_electron_masses": {"300 K": [0.95, 0.94, 0.9, 0.74], "600 K": [0.88, 0.88, 0.86, 0.75], "900 K": [0.84, 0.84, 0.82, 0.79]}, "highest_power_factor_over_relaxation_time_1e10_W_per_m_K2_s": {"300 K": 6.6, "600 K": 15, "900 K": 23}, "doping_at_that_power_factor_per_cm3": {"300 K": 6e+19, "600 K": 1e+20, "900 K": 2e+20}, "seebeck_coefficient_at_that_power_factor_microvolt_per_K": {"300 K": 144, "600 K": 158, "900 K": 156}, "gap_of_these_bands_eV": 0.35}, "ground_state": {"method": "r²SCAN", "program": "dft", "energy_above_hull_meV_per_atom": 6, "magnetic_order": "none"}, "notes_on_the_results": {"notes": ["The undoped crystal's own electrons and holes change the coefficient by 10 μV/K or more up to 10¹⁹ per cm³ at 600 K and up to 10²⁰ at 900 K, and the second set's often at heavier doping and lower temperature too. Those values hang on the gap, and on giving electrons and holes the same relaxation time. r²SCAN usually makes a gap too narrow. HSE06 gives these bands a gap of 0.57 eV.", "The bands have a gap of 0.35 eV, against a gap of 0.35 eV without spin–orbit coupling. r²SCAN puts empty f bands too low and filled ones too high, so these results would be unreliable if the narrow f bands of La lay near a band edge, which this calculation doesn't tell.", "Within 0.3 eV of their top, the valence bands have maxima at Γ (one valley).", "The values without an axis are for grains of all orientations side by side. In so low a symmetry the axes are the conductivity's principal ones, which are found anew at each doping and temperature. It can conduct under 5% as well along the third as it does at best, so the coefficient there is of little use, and a few carriers of the other sign can set it."]}, "run_times": {"this_property": ["r²SCAN+SOC single point with band energies, 3 runs (12 atoms, 81 k-points): from 23 s (bands at 50 k-points) to 1.8 min (bands at 194 k-points) on 16 vCPUs (Intel Xeon), summing to 2.9 min.", "BoltzTraP2, band interpolation and Boltzmann transport (12 atoms, 7 bands, 336 irreducible k-points): 4 s on 4 vCPUs (AMD EPYC).", "BoltzTraP2, band interpolation and search for valleys (12 atoms, 7 bands, 336 irreducible k-points): 3 s on 4 vCPUs (AMD EPYC).", "Together these used 47 vCPU-minutes."]}}